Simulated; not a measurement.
{"formula": "Mg2VWO6", "space_group": "P2_1/c", "property": "altermagnetism and spin splitting", "method": {"name": "r²SCAN+U (U = 1 eV on V and 3 eV on W)", "program": "dft", "known_error": "Its classing of a given order agreed with a second analysis for all 137 antiferromagnets in our tests, and r²SCAN overstated the largest splitting by 40% in the one metal that we set against photoemission (Yang et al., arXiv:2405.12575)."}, "notes": ["In the calculated order, spins are parallel out to 3.69 Å, and opposed in all of the V–W pairs at 3.77 Å and in none of the V–V pairs at 5.15 Å. The real crystal's pattern can be another.", "The remaining notes are on the crystal's structure and ground state.", "The gap in r²SCAN+U may be too narrow, but a U on Mo or W can also open a gap in a crystal that is really a metal.", "The magnetic orders were compared without spin–orbit coupling, which is strong on W, and can change which is lowest.", "r²SCAN+U can choose the wrong magnetic order, or give one to a crystal that really has none."], "caution": "The crystal's structure or ground state is in some doubt; see the notes after the results.", "structure": {"cell": {"a": 5.155, "b": 5.27, "c": 9.129, "beta": 124.25}, "sites": [["Mg", "4e", 0.2483, 0.0469, 0.7471], ["V", "2a", 0, 0, 0], ["W", "2d", 0.5, 0, 0.5], ["O", "4e", 0.1083, 0.1841, 0.4338], ["O", "4e", 0.2689, 0.6914, 0.4332], ["O", "4e", 0.3754, 0.0725, 0.2508]], "relaxed_in": "r²SCAN+U (U = 1 eV on V and 3 eV on W)", "starting_structure": "a calculated one from the Alexandria database"}, "values": {"is_altermagnet": true, "largest_spin_moment_within_a_sphere_μB": 1.53, "wave_type": "d", "mean_splitting_in_the_top_1_eV_of_filled_states_eV": 0.05, "mean_splitting_in_the_bottom_1_eV_of_empty_states_eV": 0.077, "largest_splitting_in_those_filled_states_eV": 0.314, "is_clearly_below_other_sorts_of_order": true, "best_other_order_less_best_altermagnet_meV_per_magnetic_atom": 9.5}, "ground_state": {"method": "r²SCAN+U", "program": "dft", "energy_above_hull_meV_per_atom": 94, "magnetic_order": "antiferromagnetic"}, "notes_on_the_results": {"notes": ["It is an altermagnet, of d-wave type. No translation or inversion takes one spin's atoms to the other's, but a twofold screw rotation does. So the two spins' bands are split, with a sign that changes across two surfaces through Γ. Of the orders that were searched, the best that isn't an altermagnet lies 9.5 meV per V or W atom higher. That compares the best order of each sort on the structure and k-points of the search's rougher runs, and so leaves out what each gains by relaxing. An order that alternates from cell to cell is no altermagnet. For each of the 7 distinct ways to double the cell, the one that is most like this order was also run, with no atom moved from this order's own relaxed structure. The lowest of those, which alternates across the (001) planes, lies 10 meV per V or W atom higher. The energy that is given for the best other order counts the lowest of the doubled cells too.", "The splittings leave out spin–orbit coupling, and are between each band and the same band of the other spin at its k-point. A mean splitting is over a mesh of 1,009 k-points that is skewed to keep off the planes where symmetry allows no splitting. The largest splitting found in the top 1 eV of the filled states is 0.31 eV, between −0.37 and −0.05 eV from the valence top, at a point near k = (0.21, 0.25, −0.27). Bands are paired in order of energy, which understates a splitting where they cross. Here k is in the reciprocal axes of the conventional cell. Spin–orbit coupling can quench or turn the moments of W, so the real order is unsure.", "The remaining notes are on the crystal's structure and ground state.", "Another structure of this formula, one from the Materials Project in space group R3, lies 17 meV per atom below the crystal.", "The lowest calculated mixture of competing phases rests on the fitted energy of W, with which that metal's compounds are usually off by 0.1 eV for each of its atoms, and seldom by over 0.3. Alloys and other metal-rich compounds of W are left out in r²SCAN+U, and one of them might lower the mixture."]}, "run_times": {"this_property": ["r²SCAN+U single point with band energies (20 atoms, 200 k-points, bands at 504 k-points, spin-polarised): 49 s on 16 vCPUs (AMD EPYC).", "r²SCAN+U single point, 8 runs (spin-polarised): from 16 s (20 atoms, 128 k-points) to 2.1 min (40 atoms, 64 k-points) on 16 vCPUs, summing to 11 min.", "Together these used 3.2 vCPU-hours."]}}